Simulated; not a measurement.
{"step": "Co(iPr-dad)2* → Co(CH3CH(CH3)NCHCNCH(CH3)CH3)(iPr-dad)* + H*", "covered_by": "Co*, 9 in the cell, or 6.1 a nm²", "abbreviations": {"iPr-dad": "1,4-diisopropyl-1,4-diazabutadiene, C8H16N2"}, "face": "CoSi₂(111)", "about": "Part of a network of reactions for the thermal atomic layer deposition of CoSi2 on itself. The slab was cut from the crystal at rev-vdW-DF2's lattice (a = 5.349 Å), and is 10.7 Å thick, with its lowest 50% of atoms held and Si outermost. In rev-vdW-DF2 it had the lowest surface energy of 18 endings of 9 low-index faces that aren't polar, each in its smallest cell, at chemical potentials midway between those of the film's equilibria with its two neighbouring solids. In rev-vdW-DF2's tests of this slab with Cl, CO and an adatom, a finer k-mesh than the energies' moved an energy of adsorption by up to 0.02 eV (1.6%), a wider cell (where the site was the same) by 0.01 eV (1.2%), and more held layers by 0.09 eV (7.5%), where the percentages are of those energies' mean size.", "method": "Plane-wave PAW DFT in our DFT code. rev-vdW-DF2 made the structures and vibrations, from starts that learned potentials proposed, and r²SCAN+rVV10, optB88-vdW and RPBE are single points on those structures. optB88-vdW is close kin to rev-vdW-DF2, so their agreement shows little. RPBE has no dispersion, so it binds large fragments too weakly, to the slab and to each other. A star marks what is adsorbed. Energies are electronic, with no zero-point energy unless they say so. PET-MAD ran with D3 dispersion. The slab is Co48Si96, with its lowest 72 atoms held, in a cell of 1.49 nm² by 30 Å, with a dipole correction. Its k-mesh is 2×2 shifted for structures and 3×3 shifted for energies, which are extrapolated from a Gaussian smearing of 0.2 eV. Each energy had a search for lower electronic states. rev-vdW-DF2's also tested for a magnet, and the other methods have spin only where it found one. But r²SCAN+rVV10, which favours magnets, was tried with spin on this layer in any case. In a bond or a structure the slab's atoms are marked (s) and the layer's (l), and z is from the slab's highest atom under the layer alone. Atoms count as bonded within 1.22 times the sum of their covalent radii plus 0.1 Å, and hollows of different stacking aren't told apart. Wavenumbers are with the slab held still, so by the reduced mass the stretch of a bond to one of its atoms is too low, by up to about half where that atom is much the lighter. The layer is held still too, so the stretch of a heavy atom's bond to one of its light atoms can be several times too low. The layer serves as the surface. Its atoms stay near their places in the lowest arrangement found in which all touch the slab, and none of the slab's moves by over about 1.8 Å. Each energy is taken against that layer alone. Whatever the equation names is added to the whole layer. Whether such a layer would form, or last at a process's temperature, isn't tested here. Each reactant and product is at its lowest found, in a cell of its own with the whole layer.", "the_layer_alone_in_rev-vdW-DF2": {"copies_by_their_bonds": {"Co to 3 Co and 4 Si": 9}}, "search": "The learned potential PET-MAD began 18 scans and 40 guesses with the bonds half made, and refined the lowest. DFT tried 2 of its lowest paths, and a lower one may exist. Moves between sites are taken to be faster than the step.", "known_errors": ["Against 15 barriers of small molecules on Ru, Rh, Ir and NiAl, derived from measurements (three are those of functionals that match molecular beams, one of them RPBE), the mean absolute error was 0.41 eV (46% of the mean size) in rev-vdW-DF2, 0.50 (55%) in r²SCAN+rVV10, 0.35 (39%) in optB88-vdW and 0.16 (18%) in RPBE. On average rev-vdW-DF2 put the 7 from the gas 0.56 eV (77%) too low, the 5 splittings on the surface 0.29 eV (31%) too low and the 3 recombinations 0.28 eV (22%) too high. In rev-vdW-DF2, 29 differences between them of over 0.2 eV (0.87 on average) were 58% off, and 86% had the right sign. So rev-vdW-DF2 missed our pass mark (0.2 eV and 25%, with differences under 50% off and 85% right in sign). RPBE met it. Trends between faces are barely tested. No measured case had a halogen, a precursor or a large ligand, or was on Mo or a silicide.", "In all 26 whole reactions that were checked against tabulated enthalpies (of metal halides, carbonyls and RuO₄), all four methods put the way from the gaseous precursor to the film too far uphill, by a mean 1.6 to 1.9 eV a molecule (47% to 57% of the mean size). Their spread doesn't show this error, and how it's shared among the steps is unknown.", "That check is of clean faces. Among spectators only two values were checked, water's binding among O on Ru and CO's barrier to burning among O on Rh (with 0.44 of a layer, against the measured 0.5), and the mean absolute error was 0.18 eV (20% of the mean size) in rev-vdW-DF2, 0.33 (37%) in r²SCAN+rVV10, 0.18 (21%) in optB88-vdW and 0.27 (30%) in RPBE. These are too few for a pass.", "A lower arrangement may exist. A fragment that is no step's reactant has seldom had such a start.", "Of 161 random states and tops on covered faces, a search twice as long from another seed found one lower by over 0.1 eV for 29 (18%), by 1.12 eV at most, and only a higher one for 25. It found one for 1 of the 2 that had none.", "In 14 random cases with no spin in the narrower cells, VASP's r²SCAN+rVV10 gave the saddles' heights over their two ends within 0.008 eV of this program's on average (1.0% of their mean size), and 0.04 eV at worst."], "outcome": "The top is a saddle that was converged on DFT's forces, with a negative curvature along its mode. DFT relaxations from its two sides gave the structures before and after it. Those could stop at 0.05 eV/Å, so either may be a shelf and no true minimum.", "top_above_the_reactants_eV": {"covered": {"rev-vdW-DF2": 0.06, "r²SCAN+rVV10": 0.22, "optB88-vdW": 0.12, "RPBE": 0.23, "range": "0.17 eV, 108% of their mean size (0.16 eV without RPBE)"}, "clean": {"rev-vdW-DF2": 0.79, "r²SCAN+rVV10": 0.85, "optB88-vdW": 0.92, "RPBE": 0.95}}, "top_above_the_free_molecule_eV": {"covered": {"rev-vdW-DF2": -3.44, "r²SCAN+rVV10": -3.03, "optB88-vdW": -3.31, "RPBE": 0.43, "range": "3.87 eV, 152% of their mean size (0.41 eV without RPBE)", "signs": "differ, but only by RPBE's"}, "clean": {"rev-vdW-DF2": -0.71, "r²SCAN+rVV10": -0.59, "optB88-vdW": -0.78, "RPBE": 1.35}}, "rise_of_the_top_from_the_clean_face_eV": {"rev-vdW-DF2": -2.74, "r²SCAN+rVV10": -2.44, "optB88-vdW": -2.53, "RPBE": -0.93, "range": "1.81 eV, 84% of their mean size (0.30 eV without RPBE)", "signs": "agree"}, "rates": {"about": "By transition-state theory, at kT/h over the highest in free energy of the top and the two sides, with no tunnelling, diffusion or count of equivalent paths. Where two fragments meet, a constant is per site, and is to be multiplied by both coverages. The adsorbate's atoms vibrate harmonically on a rigid slab, with imaginary modes and those under 50 cm⁻¹ raised to that, which understates the entropy of what is loosely bound. They leave out the layer's own vibrations and the entropy of its arrangements. The products apart have no energy here, so no rise to them is counted.", "°C": [200, 300, 400], "forward": {"rev-vdW-DF2_zero_point_change_to_the_top_eV": -0.11, "rev-vdW-DF2_prefactor_over_the_top_at_300_°C_per_s": "8.1e+12", "log10_rate_constant_per_s": {"rev-vdW-DF2": [13.0, 13.1, 13.1], "r²SCAN+rVV10": [11.7, 12.0, 12.2], "optB88-vdW": [12.8, 12.9, 12.9], "RPBE": [11.5, 11.8, 12.1], "range": [1.5, 1.3, 1.0], "range_without_RPBE": [1.3, 1.1, 0.9]}}, "from_the_gas": {"about": "Of an ideal gas that is trapped at every collision, and then either leaves or takes this step, on 15 sites a nm².", "collisions_per_site_and_s_at_10_Pa": [4400.0, 4000.0, 3700.0], "log10_chance_per_collision": {"rev-vdW-DF2": [0.0, 0.0, 0.0], "r²SCAN+rVV10": [0.0, 0.0, 0.0], "optB88-vdW": [0.0, 0.0, 0.0], "RPBE": [-12.7, -12.0, -11.6], "range": [12.7, 12.0, 11.6], "range_without_RPBE": [0.0, 0.0, 0.0]}}}, "in_rev-vdW-DF2": {"apart": {"Co(iPr-dad)2*": "Co to 2 Co and 1 Si; N to 1 Co (×3); C to 1 Co (×3)"}, "along_the_path": {"before": {"eV_against_the_top_on_the_structures_mesh": -0.13, "parting_C15–H16_Å": 1.21, "bonded": "Co to 2 Co and 1 Si; N to 1 Co (×3); C to 1 Co (×2)"}, "top": {"eV_against_the_top_on_the_structures_mesh": 0.0, "parting_C15–H16_Å": 1.55, "bonded": "Co to 2 Co and 1 Si; N to 1 Co (×3); C to 1 Co (×2); H to 1 Co"}, "after": {"eV_against_the_top_on_the_structures_mesh": -0.54, "parting_C15–H16_Å": 2.41, "bonded": "Co to 2 Co and 1 Si; N to 1 Co (×3); C to 1 Co (×2); H to 2 Co and 1 Si"}}, "at_the_top": {"bonds_to_the_slab_Å": {"Co1–Si(s)": [2.37], "Co1–Co(l)": [2.47, 2.49], "N12–Co(l)": [1.94], "C15–Co(l)": [1.96], "H16–Co(l)": [1.76], "N17–Co(l)": [1.99], "C41–Co(l)": [2.15], "N43–Co(l)": [1.92]}, "own_bonds_Å": {"C2–C6": 1.53, "C6–C8": 1.53, "C6–N12": 1.5, "N12–C13": 1.32, "Co1–C15": 1.94, "C13–C15": 1.42, "Co1–H16": 1.71, "Co1–N17": 1.96, "C15–N17": 1.35, "N17–C18": 1.48, "C18–C20": 1.53, "C18–C24": 1.53, "C28–C32": 1.52, "C32–C34": 1.53, "Co1–N38": 1.95, "C32–N38": 1.47, "N38–C39": 1.31, "C39–C41": 1.43, "Co1–N43": 1.93, "C41–N43": 1.39, "N43–C44": 1.48, "C44–C46": 1.53, "C44–C50": 1.53}, "bader_charge_e": -0.57, "bader_charges_e": {"Co1": 0.6, "C2": 0.01, "C6": 0.33, "C8": 0.02, "N12": -1.06, "C13": 0.56, "C15": 0.17, "N17": -1.07, "C18": 0.35, "C20": 0.01, "C24": 0.02, "C28": 0.02, "C32": 0.33, "C34": 0.02, "N38": -1.1, "C39": 0.54, "C41": 0.26, "N43": -1.03, "C44": 0.33, "C46": 0.02, "C50": 0.0}, "work_function_eV": {"the_layer_alone": 4.77, "with_it": 3.35}, "wavenumbers_cm-1": "734i 52 63 66 74 81 90 99 101 111 115 122 131 136 163 170 182 188 197 204 211 221 224 228 237 238 245 251 259 264 288 293 308 319 323 334 349 363 396 402 406 412 434 442 473 490 502 533 538 546 559 573 613 677 682 769 789 805 818 835 853 863 887 891 900 901 909 913 919 920 922 924 941 991 1022 1034 1070 1088 1089 1097 1104 1106 1110 1125 1130 1140 1143 1161 1168 1177 1263 1280 1285 1290 1297 1301 1303 1308 1313 1334 1337 1342 1344 1354 1357 1361 1361 1365 1387 1388 1409 1410 1414 1417 1420 1424 1425 1426 1428 1431 1439 1441 1444 1451 1453 1461 1505 1511 2743 2819 2866 2867 2888 2933 2936 2938 2942 2946 2951 2968 2974 2983 2984 2990 2992 3000 3006 3007 3008 3008 3015 3018 3023 3023 3026 3031 3036 3042 3058", "structure_Å": "Co1 0.00 0.00 1.98; C2 -1.62 -5.91 3.03; H3 -0.53 -5.99 2.94; H4 -1.96 -6.51 3.89; H5 -2.09 -6.34 2.12; C6 -2.06 -4.45 3.22; H7 -1.70 -4.14 4.22; C8 -3.58 -4.30 3.23; H9 -3.99 -4.80 4.11; H10 -3.88 -3.24 3.26; H11 -4.04 -4.75 2.33; N12 -1.39 -3.54 2.24; C13 -0.33 -2.94 2.76; H14 -0.02 -3.21 3.78; C15 0.38 -1.89 2.12; H16 -0.39 -1.29 0.92; N17 1.49 -1.19 2.41; C18 2.51 -1.51 3.43; H19 3.34 -0.81 3.25; C20 3.05 -2.93 3.29; H21 3.49 -3.09 2.28; H22 2.27 -3.69 3.43; H23 3.84 -3.10 4.04; C24 1.95 -1.26 4.83; H25 2.76 -1.25 5.57; H26 1.42 -0.29 4.88; H27 1.24 -2.05 5.13; C28 2.60 1.86 3.14; H29 3.50 2.49 3.11; H30 2.75 1.03 2.43; H31 2.48 1.46 4.16; C32 1.39 2.69 2.72; H33 1.61 3.12 1.72; C34 1.18 3.86 3.69; H35 0.52 4.63 3.29; H36 2.15 4.33 3.89; H37 0.77 3.50 4.65; N38 0.19 1.85 2.56; C39 -0.99 2.42 2.59; H40 -1.13 3.49 2.79; C41 -2.13 1.59 2.37; H42 -3.13 1.96 2.63; N43 -1.87 0.23 2.38; C44 -2.77 -0.68 3.13; H45 -2.65 -1.66 2.65; C46 -2.28 -0.76 4.58; H47 -1.22 -1.06 4.62; H48 -2.88 -1.49 5.14; H49 -2.38 0.22 5.08; C50 -4.24 -0.29 3.07; H51 -4.85 -1.11 3.49; H52 -4.57 -0.12 2.04; H53 -4.46 0.61 3.67; Si(s) 0.30 0.64 -0.29; Co(l) 1.30 -1.45 0.45; Co(l) -1.92 0.57 0.49; Co(l) -1.90 -3.32 0.39"}}, "notes": ["Co(iPr-dad)2* is bound differently on the clean face (no bond to the slab), so the two faces' values are of unlike states.", "The two faces' tops are bound in unlike ways, so their difference includes a change of path.", "In RPBE the reactant lies above the free molecule at this structure, so barriers and rates from that state mean little there."], "doubts": ["Some of these results are doubtful; see the notes after them."], "notes_on_the_results": {"doubts": ["Co(iPr-dad)2* has a moment in r²SCAN+rVV10 that differs from rev-vdW-DF2's by over 2 μB, so that energy may include the slab's own magnetism.", "The top has a moment in r²SCAN+rVV10 that differs from rev-vdW-DF2's by over 2 μB, so that energy may include the slab's own magnetism.", "The layer alone has a moment in r²SCAN+rVV10 that differs from rev-vdW-DF2's by over 2 μB, so that energy may include the slab's own magnetism."]}, "run_times": ["a search for a fragment's layers with the learned potential PET-MAD (179 atoms): 6,278 s on 16 vCPUs (AMD EPYC).", "anneals by molecular dynamics, and relaxations with a learned potential, and not DFT (153 atoms): 101 s on one shared H100.", "relaxations with a learned potential, and not DFT (153 atoms): 1 s on one shared H100.", "rev-vdW-DF2 relaxation of a slab in our DFT code, 4 runs (153 atoms): 255 to 503 s each on 16 vCPUs (AMD EPYC, Intel Xeon).", "rev-vdW-DF2 single point on a slab in our DFT code, with a search for lower electronic states, 3 runs (153 atoms): 82 to 1,539 s each on 16 vCPUs (AMD EPYC, Intel Xeon).", "a search for a fragment's poses with the learned potential PET-MAD (206 atoms): 4,045 s on 16 vCPUs (Intel Xeon).", "a search for a step's saddles with the learned potential PET-MAD (206 atoms): 1,973 s on 16 vCPUs (Intel Xeon).", "rev-vdW-DF2 search for a saddle and its ends in our DFT code, with the learned potential PET-MAD choosing the steps (206 atoms): 3,108 s on 16 vCPUs (Intel Xeon).", "r²SCAN+rVV10 single point on a slab in our DFT code, with a search for lower electronic states (153 atoms): 297 s on 16 vCPUs (AMD EPYC).", "optB88-vdW single point on a slab in our DFT code, with a search for lower electronic states (153 atoms): 361 s on 16 vCPUs (Intel Xeon).", "RPBE single point on a slab in our DFT code, with a search for lower electronic states (153 atoms): 279 s on 16 vCPUs (Intel Xeon).", "r²SCAN+rVV10 single point on a slab in our DFT code, with a search for lower electronic states, 3 runs (153 to 206 atoms): 283 to 1,477 s each on 32 vCPUs (AMD EPYC, Intel Xeon).", "rev-vdW-DF2 single point on a slab in our DFT code, with a search for lower electronic states (206 atoms): 635 s on 32 vCPUs (Intel Xeon).", "optB88-vdW single point on a slab in our DFT code, with a search for lower electronic states (206 atoms): 76 s on 32 vCPUs (AMD EPYC).", "RPBE single point on a slab in our DFT code, with a search for lower electronic states (206 atoms): 105 s on 32 vCPUs (Intel Xeon).", "rev-vdW-DF2 force constants of an adsorbate by finite differences in our DFT code, 9 runs (206 atoms): 997 to 2,547 s each on 16 vCPUs (AMD EPYC, Intel Xeon)."]}